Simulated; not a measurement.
{"what": "The passage of one Na atom through monolayer 1H-MoS₂ with one S vacancy in the upper face, at 6% biaxial tension.", "series": ["Metals through monolayer 1H-MoS₂ with one S vacancy in the upper face, at 6% biaxial tension (the metal changes)", "Na through monolayer 1H-MoS₂ with one S vacancy in the upper face, under biaxial tension (the strain changes)"], "method": "Plane-wave PAW DFT in our DFT code, with a smooth cutoff about 450 eV, Gaussian smearing of 0.01 eV, a dipole correction and a search for lower electronic states at each minimum and top. Structures, and every value that names no other method, are from r²SCAN+rVV10 on Γ alone, at its own lattice constant. The values of HSE06+rVV10, rev-vdW-DF2, RPBE are single points at those structures, and not their own minima or saddles. HSE06's rVV10 has our DFT code's own fitted damping. RPBE has no dispersion. VASP 6.6.1 repeated r²SCAN+rVV10's single points with its own PAW datasets, at 600 eV. Each value under energies includes the change that r²SCAN+rVV10 gave on a Γ-centred 3×3 k-mesh. The periodic cell is neutral, with one guest, and the sheet free-standing, with no substrate, metal film or field. Energies are static, with no zero-point or thermal terms, and with collinear spin and no spin–orbit coupling.", "search": "The learned potential PET-MAD-S 1.6 proposed the structures: it dropped the atom on up to ten spots of each face (or of one, where they're alike) and put it at 16 random places in the sheet, all within 2.5 Å of the defect's middle, and relaxed 14 ways through, of which 1 had its minima relaxed in DFT. The minima and tops given here were then relaxed in r²SCAN+rVV10, with every atom free and the cell fixed, the tops by a climbing elastic band. The atom was also dropped into the widest channel in r²SCAN+rVV10 itself. The path is the lowest over all those hops, which may be joined through copies by symmetry. Hops that looked far lower than the highest weren't climbed. No path was tried on which the atom stays behind in place of one of the sheet's, so a lower route may exist. The landings and the path were chosen on the coarser k-mesh. In choosing the deepest minimum, two more within 0.15 eV of the lowest were also compared on the finer one.", "lab_check": "The barriers are unchecked, as we found no measured one for a metal's passage through a known opening. Against related measurements, mostly on supported sheets or bulk crystals, r²SCAN+rVV10 missed two of our marks. Taking a top under the free atom's energy plus 0.3 eV as passable, it gave 4 of 5 reported outcomes (3 of them inferred with DFT's help), but not the only one that was blocked, Au at bilayer silica. For K on graphene it gave a binding 46% (0.46 eV) stronger, and a height just over 7% lower, than those on graphite, against marks of 25% and 7%. It met our marks on 6 bond lengths in graphene's holes (1.2% off on average; 4 are EXAFS fits of N-doped carbon powders) and on adatoms' sites and magnetism (5 of 6 right, but not Co's site).", "known_errors": "The search can miss a lower path or minimum. A second one, with other random starts and twice the effort, moved 5 of 58 random cases' barriers by over 0.1 eV: one down by 0.4 eV (53%), and four up by 8 to 14%. Another learned potential led DFT to a barrier over 0.1 eV lower in 2 of 27 (by 4 to 5%), and to such a deeper minimum in 1 of 28 (by 7% of its binding). Cells about twice as large moved 10 barriers by 0.05 eV on average (1.5% of their mean, but 45% of the smallest), and their binding energies by up to 7%, though the cases that depend most on the k-mesh weren't among them. In 4 cases VASP, on the same structures, differed by up to 0.02 eV in the barrier (at most 8%) and up to 0.13 eV in the binding energy (29% of that one).", "definitions": "A minimum counts if the guest has pulled none of the sheet's atoms from its place and lies within 3.3 Å of the defect's axis, or else only where no other was found. A landing is the lowest such one that an atom dropped from that side relaxed into, which can lie within the sheet, or at which the proposed paths stopped at over 2.1 Å from the middle on that side, if the way from there has the same top. A barrier is the path's top over that landing, so it leaves out the energy to get away again afterwards. The binding energy is the free atom's and the empty sheet's, less that of the deepest minimum that counts, which needn't lie on the path. A height is over the sheet's middle plane, as that lies about the atom. The solid metal is bcc Na.", "empty_sheet": {"cell": "Mo27S53", "unstrained_lattice_constant_A": 3.172, "faces_are_alike": false, "widest_straight_channel_radius_to_the_nuclei_A": 1.95, "cell_moment_muB": {"r²SCAN+rVV10": 2.0, "HSE06+rVV10": 2.0, "rev-vdW-DF2": 2.0, "RPBE": 2.0, "r²SCAN+rVV10 in VASP": 2.0}, "highest_filled_and_lowest_empty_level_from_the_upper_vacuum_eV": {"r²SCAN+rVV10": [-5.76, -5.29], "HSE06+rVV10": [-6.08, -5.24]}, "about": "This is the lowest form that was found from starts near the plain cut. One whose atoms have hopped to other sites could be lower.", "largest_move_as_the_opening_relaxed_A": 0.72}, "free_atom_moment_muB": {"r²SCAN+rVV10": 1.0, "HSE06+rVV10": 1.0, "rev-vdW-DF2": 1.0, "RPBE": 1.0, "r²SCAN+rVV10 in VASP": 1.0}, "energies": {"barrier_from_above_eV": {"r²SCAN+rVV10": 3.4, "HSE06+rVV10": 2.54, "rev-vdW-DF2": 3.64, "RPBE": 3.82, "r²SCAN+rVV10 in VASP": 3.41}, "barrier_from_below_eV": {"r²SCAN+rVV10": 3.45, "HSE06+rVV10": 2.72, "rev-vdW-DF2": 3.5, "RPBE": 3.68, "r²SCAN+rVV10 in VASP": 3.47}, "binding_energy_eV": {"r²SCAN+rVV10": 2.8, "HSE06+rVV10": 2.79, "rev-vdW-DF2": 2.54, "RPBE": 2.34, "r²SCAN+rVV10 in VASP": 2.82}, "top_over_the_free_atom_eV": {"r²SCAN+rVV10": 0.65, "HSE06+rVV10": -0.07, "rev-vdW-DF2": 0.96, "RPBE": 1.34, "r²SCAN+rVV10 in VASP": 0.65}, "deepest_minimum_over_the_solid_metal_eV": {"r²SCAN+rVV10": -1.66}, "top_over_the_solid_metal_eV": {"r²SCAN+rVV10": 1.79}, "deepest_minimum_over_an_adatom_on_the_perfect_sheet_eV": {"r²SCAN+rVV10": -0.38, "HSE06+rVV10": -0.24, "rev-vdW-DF2": -0.51, "RPBE": -0.61}, "top_over_an_adatom_on_the_perfect_sheet_eV": {"r²SCAN+rVV10": 3.07, "HSE06+rVV10": 2.49, "rev-vdW-DF2": 2.99, "RPBE": 3.07}}, "agreement": {"barrier_from_above": "The 4 functionals span 1.28 eV (38% of r²SCAN+rVV10's value), and agree on the sign.", "binding_energy": "The 4 functionals span 0.46 eV (16% of r²SCAN+rVV10's value), and agree on the sign.", "top_over_the_free_atom": "The 4 functionals span 1.41 eV (217% of r²SCAN+rVV10's value), and differ in sign."}, "rates": {"about": "log₁₀ of the passages a second of an atom at the upper landing, by Arrhenius's law with an assumed, and not calculated, attempt frequency of 10¹³ per second. It leaves out getting away on the far side, and the atom's leaving by easier ways.", "at_100_C": {"r²SCAN+rVV10": -32.9, "HSE06+rVV10": -21.3, "rev-vdW-DF2": -36.2, "RPBE": -38.6, "spread_in_decades": 17.3}, "at_400_C": {"r²SCAN+rVV10": -12.5, "HSE06+rVV10": -6.0, "rev-vdW-DF2": -14.3, "RPBE": -15.6, "spread_in_decades": 9.6}}, "landing_from_above": {"height_A": 2.66, "nearest_neighbours_A": {"S": [3.06, 3.06], "Mo": [3.3, 3.3]}, "guest_hirshfeld_moment_muB": 0.02, "guest_bader_charge_e": 0.89, "largest_move_of_a_sheet_atom_A": 0.61, "cell_moment_muB": {"r²SCAN+rVV10": 1.0, "HSE06+rVV10": 1.0, "rev-vdW-DF2": 1.0, "RPBE": 1.0, "r²SCAN+rVV10 in VASP": 1.0}, "highest_filled_and_lowest_empty_level_from_the_upper_vacuum_eV": {"r²SCAN+rVV10": [-5.33, -4.87], "HSE06+rVV10": [-5.67, -4.82]}}, "landing_from_below": {"height_A": -3.41, "nearest_neighbours_A": {"S": [2.75, 2.79, 2.81], "Mo": [3.37]}, "guest_hirshfeld_moment_muB": 0.0, "guest_bader_charge_e": 0.91, "largest_move_of_a_sheet_atom_A": 0.49, "cell_moment_muB": {"r²SCAN+rVV10": 1.0, "HSE06+rVV10": 1.0, "rev-vdW-DF2": 1.0, "RPBE": 1.0, "r²SCAN+rVV10 in VASP": 1.0}, "highest_filled_and_lowest_empty_level_from_the_upper_vacuum_eV": {"r²SCAN+rVV10": [-5.82, -5.27], "HSE06+rVV10": [-6.15, -5.24]}}, "top_of_the_path": {"height_A": -0.72, "nearest_neighbours_A": {"S": [2.38, 2.75, 2.77], "Mo": [2.59, 3.21, 3.29]}, "guest_hirshfeld_moment_muB": 0.03, "guest_bader_charge_e": 0.81, "sheet_bonds_opened": ["Mo–S from 2.34 to 4.97 Å"], "sheet_bonds_made": ["Mo–S from 3.96 to 2.49 Å", "Mo–S from 3.90 to 2.50 Å"], "largest_move_of_a_sheet_atom_A": 1.52, "cell_moment_muB": {"r²SCAN+rVV10": 1.0, "HSE06+rVV10": 1.0, "rev-vdW-DF2": 1.0, "RPBE": 1.0, "r²SCAN+rVV10 in VASP": 1.0}, "highest_filled_and_lowest_empty_level_from_the_upper_vacuum_eV": {"r²SCAN+rVV10": [-5.82, -5.4], "HSE06+rVV10": [-6.2, -5.28]}, "energy_of_bending_the_sheet_alone_eV": 2.69}, "path": {"about": "From above to below, in r²SCAN+rVV10, without the finer mesh. Energies count from the landing from above, and the images' include the smearing's entropy.", "steps": [{"minimum_eV": 0.0, "height_A": 2.66, "nearest_neighbours_A": {"S": [3.06, 3.06], "Mo": [3.3, 3.3]}}, {"hop": "climbed", "top_eV": 3.36, "images_height_A": [2.66, 2.28, 1.79, 1.07, -0.72, -2.49, -3.12, -2.76, -3.41], "images_eV": [0.0, 0.29, 0.69, 1.9, 3.36, 1.95, 0.7, 0.29, -0.06], "images_cell_moment_muB": [1.0, 1.0, 1.0, 1.0, 1.0, 1.0, 1.0, 1.0, 1.0]}, {"minimum_eV": -0.06, "height_A": -3.41, "nearest_neighbours_A": {"S": [2.75, 2.79, 2.81], "Mo": [3.37]}}], "crosses_this_far_from_the_axis_A": 1.3}, "structures": {"about": "Cartesian positions in Å, from r²SCAN+rVV10, of the guest and of 24 of the sheet's atoms about its way.", "cell": [[15.132, 8.737, 0.0], [-15.132, 8.737, 0.0], [0.0, 0.0, 17.0]], "empty": ["Mo 3.39 -1.95 -0.01", "Mo 1.92 1.11 -0.10", "S 3.41 0.02 1.49", "S 3.48 -0.01 -1.54", "Mo 5.11 0.97 0.00", "Mo -1.92 1.11 -0.10", "S 0.00 0.00 -0.84", "Mo -3.39 3.94 0.00", "S -1.72 2.94 1.49", "S -1.73 3.02 -1.54", "Mo 0.00 3.91 -0.01", "S 1.72 2.94 1.49", "S 1.73 3.02 -1.54", "Mo 3.39 3.94 0.00", "S 5.07 2.92 1.49", "S 5.08 2.93 -1.50", "Mo -3.39 -1.95 -0.01", "S -1.69 -2.96 1.49", "S -1.75 -3.01 -1.54", "Mo 0.00 -2.22 -0.10", "S 1.69 -2.96 1.49", "S 1.75 -3.01 -1.54", "S -3.41 0.02 1.48", "S -3.48 -0.01 -1.54"], "landing_from_above": ["Na 0.00 0.59 2.65", "Mo 3.36 -1.94 -0.01", "Mo 1.77 0.99 -0.10", "S 3.34 -0.01 1.47", "S 3.42 -0.02 -1.55", "Mo 5.06 0.96 0.00", "Mo -1.77 0.99 -0.10", "S 0.00 0.00 -1.45", "Mo -3.37 3.89 0.00", "S -1.66 2.86 1.47", "S -1.69 2.96 -1.54", "Mo 0.00 3.89 -0.01", "S 1.66 2.86 1.47", "S 1.69 2.96 -1.54", "Mo 3.37 3.89 0.01", "S 5.04 2.90 1.50", "S 5.05 2.92 -1.49", "Mo -3.36 -1.94 -0.01", "S -1.67 -2.87 1.49", "S -1.68 -2.93 -1.53", "Mo 0.00 -1.98 -0.04", "S 1.67 -2.87 1.49", "S 1.68 -2.93 -1.53", "S -3.34 -0.01 1.47", "S -3.42 -0.02 -1.55"], "landing_from_below": ["Na 1.57 0.89 -3.40", "Mo 3.38 -1.97 0.00", "Mo 1.79 1.06 -0.05", "S 3.37 0.00 1.48", "S 3.42 -0.03 -1.52", "Mo 5.07 0.97 0.00", "Mo -1.81 1.04 -0.06", "S -0.01 -0.01 -1.33", "Mo -3.37 3.91 -0.01", "S -1.68 2.91 1.49", "S -1.70 2.97 -1.54", "Mo -0.01 3.90 0.00", "S 1.68 2.93 1.49", "S 1.70 2.98 -1.53", "Mo 3.37 3.92 0.00", "S 5.05 2.92 1.49", "S 5.06 2.92 -1.50", "Mo -3.37 -1.95 0.00", "S -1.69 -2.91 1.49", "S -1.73 -2.96 -1.54", "Mo -0.02 -2.09 -0.07", "S 1.67 -2.92 1.48", "S 1.73 -2.96 -1.53", "S -3.36 0.00 1.49", "S -3.42 -0.02 -1.53"], "top_of_the_path": ["Na 1.08 0.70 -0.78", "Mo 3.48 -2.01 -0.01", "Mo 3.21 1.88 0.10", "S 3.61 -0.07 1.54", "S 3.67 -0.02 -1.45", "Mo 5.46 0.72 0.07", "Mo -2.09 0.84 -0.32", "S -0.73 -0.45 -1.81", "Mo -3.33 3.85 -0.05", "S -1.64 2.74 1.34", "S -1.64 2.93 -1.59", "Mo 0.02 4.00 0.00", "S 1.78 3.23 1.56", "S 1.85 3.25 -1.46", "Mo 3.37 4.41 0.08", "S 4.98 2.87 1.55", "S 4.98 2.87 -1.37", "Mo -3.55 -2.05 -0.06", "S -1.82 -2.97 1.40", "S -2.02 -3.20 -1.65", "Mo -0.32 -2.25 -0.33", "S 1.55 -2.81 1.34", "S 1.72 -2.91 -1.60", "S -3.47 -0.10 1.40", "S -3.76 -0.15 -1.65"]}, "run_times": ["relaxation with r²SCAN+rVV10 in our DFT code (3 atoms): 6 s on 8 vCPUs (AMD EPYC).", "starting structures, relaxed by the learned potential PET-MAD-S 1.6 (80 atoms): 43 s on 4 vCPUs (AMD EPYC).", "r²SCAN+rVV10 relaxations in our DFT code, with searches for lower electronic states, 22 runs (80 to 81 atoms): 249 to 1,289 s each on 16 vCPUs (AMD EPYC, AMD EPYC 9755, Intel Xeon).", "a search for resting places and paths, by the learned potential PET-MAD-S 1.6 (81 atoms): 833 s on 8 vCPUs (AMD EPYC).", "r²SCAN+rVV10 climbing elastic band in our DFT code, with a search for lower electronic states at its top (81 atoms): 7,967 s on 16 vCPUs (Intel Xeon).", "single points in our DFT code, with searches for lower electronic states, by r²SCAN+rVV10, rev-vdW-DF2, RPBE, 7 runs (1 to 81 atoms): 30 to 2,680 s each on 16 vCPUs (AMD EPYC, AMD EPYC 9755, Intel Xeon, Intel Xeon 6975P-C).", "HSE06+rVV10 single point in our DFT code, started from r²SCAN+rVV10's, with searches for lower electronic states, 3 runs (81 atoms): 47 to 72 s each on one H100.", "single points in our DFT code, with searches for lower electronic states, by r²SCAN+rVV10 (80 atoms): 449 s on 16 vCPUs (Intel Xeon).", "HSE06+rVV10 single point in our DFT code, started from r²SCAN+rVV10's, with searches for lower electronic states, 2 runs (1 to 80 atoms): 17 to 38 s each on one H200.", "r²SCAN+rVV10 relaxation of the solid metal in our DFT code (1 atoms): 9 s on 8 vCPUs (AMD EPYC)."]}